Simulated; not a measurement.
{"formula": "NaLi6BiO6", "space_group": "R-3m", "property": "orbital make-up of the electronic states", "method": {"name": "r²SCAN, with Löwdin's projections of the states", "program": "our DFT code", "known_error": "In our tests on 61 crystals, our DFT code and VASP agreed within 0.05 eV on a centre and 1 point on a share nine times in ten, but another choice of orbitals often changes a share by 10 to 60% of itself, and typically moves a centre by 0.1 eV, or by 0.3 for an early metal's d and 0.7 for a metal's p."}, "notes": ["Our DFT code projects the states on free atoms' orbitals, made orthogonal by Löwdin's method, and our own script averages over energy, so counts and shares are approximate.", "A shell's centre is the mean energy of the middle 80% of its filled states, over all its element's atoms, and its marks are the means around their 10% and 90% points. Its count includes its share of the bonds, so a formally empty shell has one too.", "What a shell has below the lowest energy that is counted, as in the 2s bands of N, O and F, is left out, so its count can be short.", "Energies are from the valence-band top, and states are counted down to −12 eV, or −17 for Bi 6s. A shell may have gaps between its marks, so its centre is a mean and needn't be a level. Weight in a distant band can pull a mark far out, and the centre too.", "The shares of the highest filled and the lowest empty state are means over any states that are degenerate with them. Those within 0.3 eV can differ, since a flatter band nearby can outweigh that state.", "The rest of the states lies in shells that aren't named, such as most elements' outer s, or in no orbital, as between the atoms. At the lowest empty state it is so large that the named shells are a poor description. Most metals' empty p shells aren't projected on, so their neighbours' counts and shares take in part of that weight.", "These states are calculated without spin–orbit coupling, which would split Bi 6p.", "The remaining notes are on the crystal's structure and ground state.", "The gap in r²SCAN is typically 20 to 30% too narrow, by our tests."], "structure": {"cell": {"a": 8.342, "c": 7.241}, "sites": [["Na", "3a", 0, 0, 0], ["Li", "18g", 0.3456, 0, 0.5], ["Bi", "3b", 0, 0, 0.5], ["O", "18h", 0.1238, 0.8762, 0.6569]], "relaxed_in": "r²SCAN", "starting_structure": "a calculated one, made by putting other elements into a structure from the Materials Project or the Crystallography Open Database and relaxing it with the learned potential PET-OMat"}, "values": {"filled_shells": {"Bi 6s": {"electrons_per_atom": 1.0, "centre_eV": -8.13, "lower_mark_eV": -8.3, "upper_mark_eV": -8.0}, "Bi 6p": {"electrons_per_atom": 1.2, "centre_eV": -3.51, "lower_mark_eV": -3.9, "upper_mark_eV": -2.7}, "O 2p": {"electrons_per_atom": 5.3, "centre_eV": -1.44, "lower_mark_eV": -3.5, "upper_mark_eV": -0.4}}, "shares_within_0.3_eV_of_the_valence_band_top_percent": {"O 2p": 98, "the rest": 2}, "shares_within_0.3_eV_of_the_conduction_band_bottom_percent": {"O 2p": 45, "Bi 6s": 19, "the rest": 37}, "shares_of_the_highest_filled_state_percent": {"O 2p": 99, "the rest": 1}, "shares_of_the_lowest_empty_state_percent": {"O 2p": 41, "Bi 6s": 18, "the rest": 42}}, "ground_state": {"method": "r²SCAN", "program": "our DFT code", "energy_above_hull_meV_per_atom": 0, "magnetic_order": "none"}, "run_times": {"this_property": ["Our DFT code, r²SCAN single point with density of states (14 atoms, 5×5×5 k-mesh, 11×11×11 k-mesh for the density of states): 8 s on 16 vCPUs (AMD EPYC)."]}}